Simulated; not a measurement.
{"formula": "NpSbTe4", "space_group": "C2/m", "property": "relaxed structure and formation energy", "method": {"name": "r²SCAN+rVV10", "program": "dft", "known_error": "On compounds of Pa to Cm in our tests, with or without rVV10, it missed over 50 measured formation enthalpies by 0.07 to 0.08 eV per atom and 147 volumes by 2.2% on average."}, "notes": ["The values with spin–orbit coupling rest on a further run, with no atom moved and the spins started along c. All the others leave it out. With Pa to Cm we haven't tested the coupling's effect on the formation energy against measurement, and it can differ much between functionals and between programs.", "The hull is built from a list of measured and predicted phases of these elements, in the same method. Most of those were relaxed by a learned potential and then loosely by DFT, which in a few left the potential's cell as it was.", "In our tests the cohesive energies of Th to Cm missed by up to 1 eV per atom.", "The states at the Fermi level are averaged over about 0.1 eV.", "A label such as Te1 counts that element's sites, in the structure's order.", "Our list of phases has no other structure of this formula, so none was compared.", "A partly filled 5f shell has several states in r²SCAN, and a calculation can end in one that is up to 0.1 eV per atom above the lowest, with another gap and another ranking of the magnetic orders. In our tests, r²SCAN's volumes for metals with moments on uranium, plutonium or americium ran from 6% too small to 15% too large.", "The moments on neptunium are the spins alone, without the orbital moment, which opposes the spin and is usually as large or larger. The real moments on neptunium, and their order, may be quite different, and in many such metals they vanish.", "Neptunium has no stable isotope, so this crystal is radioactive.", "DFT can miss strong correlation in the 5f bands of neptunium, so the real states at the Fermi level may be quite different.", "r²SCAN+rVV10 can give a metal moments that are too large, or that the real one lacks, and can choose the wrong order."], "caution": "Some of these results are doubtful; see the notes after them.", "structure": {"cell": {"a": 15.416, "b": 4.198, "c": 7.498, "beta": 120.34}, "sites": [["Np", "2a", 0, 0, 0], ["Sb", "2d", 0, 0.5, 0.5], ["Te", "4i", 0.136, 0, 0.8078], ["Te", "4i", 0.368, 0, 0.6918]], "relaxed_in": "r²SCAN+rVV10", "before_relaxation": {"source": "a guess, made by putting other elements into a known structure and scaling its cell", "space_group": "C2/m", "cell": {"a": 16.338, "b": 4.443, "c": 7.697, "beta": 117.58}, "sites": [["Np", "2a", 0, 0, 0], ["Sb", "2d", 0, 0.5, 0.5], ["Te", "4i", 0.1144, 0, 0.7963], ["Te", "4i", 0.3869, 0, 0.7309]]}}, "values": {"formation_energy_eV_per_atom": -0.475, "energy_above_hull_meV_per_atom": 202, "cohesive_energy_eV_per_atom": 3.43, "band_gap_eV": 0.0, "states_at_fermi_level_per_eV_per_atom": 0.41, "unenhanced_sommerfeld_coefficient_mJ_per_K2_per_mol_of_atoms": 0.96, "density_g_per_cm3": 6.89, "volume_Å3_per_atom": 34.9, "magnetic_order": "antiferromagnetic", "kind_of_order_is_decided_in_this_method": true, "net_moment_μB_per_formula_unit": 0.0, "formation_energy_with_spin_orbit_eV_per_atom": -0.475, "band_gap_with_spin_orbit_eV": 0.0, "states_at_fermi_level_with_spin_orbit_per_eV_per_atom": 0.49, "dimensions_of_bonding": 2, "is_polar": false, "nearest_neighbours_Å": {"Np–Te": 3.02, "Sb–Te": 3.03}, "neighbours": {"Np": "6 Te (4 at 3.02 and 2 at 3.09 Å) [NpTe₆ octahedron]", "Sb": "6 Te (2 at 3.03 and 4 at 3.04 Å) [SbTe₆ octahedron]", "Te1": "2 Sb at 3.04 Å and 1 Np at 3.09 Å", "Te2": "2 Np at 3.02 Å and 1 Sb at 3.03 Å"}, "lowest_mixture_of_other_formulas": [{"formula": "NpTe3", "space_group": "Cmcm", "share_of_atoms": 0.5, "formation_energy_eV_per_atom": -0.961, "structure_is_from": "the Materials Project"}, {"formula": "Sb8Te9", "space_group": "R-3m", "share_of_atoms": 0.354, "formation_energy_eV_per_atom": -0.115}, {"formula": "Np2Te5", "space_group": "Cmcm", "share_of_atoms": 0.146, "formation_energy_eV_per_atom": -1.069, "structure_is_by_analogy": true}], "energy_above_that_mixture_meV_per_atom": 202}, "notes_on_the_results": {"notes": ["DFT reaches this structure both by itself and after a learned potential has taken the relaxation's first steps. No distortion of lower symmetry was looked for, except any that an order of spins or orbitals brings, so the crystal may be unstable against one.", "Through its 6 Te, Np shares edges with 2 Np and 4 Sb. Through its 6 Te, Sb shares edges with 4 Np and 2 Sb.", "The strongest bonds, judged by their lengths, form layers, and the shortest contact between those is Te–Te at 3.85 Å.", "The formation energy is relative to α-Np, rhombohedral Sb and trigonal Te.", "Against the structure on which the magnetic orders were first compared, the lowest one's relaxation strains the crystal by up to 2.5%."]}, "run_times": {"relaxation_and_ground_state": ["The learned potential PET-OMat, first guess at the structure, which DFT may not use (6 atoms): 10 s on 4 vCPUs (AMD EPYC).", "r²SCAN+rVV10 single point, 2 runs (6 atoms, spin-polarised): 2.2 min (48 k-points) and 2.5 min (45 k-points) on 4 vCPUs (Intel Xeon).", "r²SCAN+rVV10 single point, 18 runs (spin-polarised, light settings): from 20 s (6 atoms, 144 k-points) to 7.0 min (12 atoms, 96 k-points) on 16 vCPUs, summing to 24 min.", "r²SCAN+rVV10 relaxation, 5 runs (spin-polarised): from 62 s (6 atoms, 64 k-points, 3 steps) to 21 min (12 atoms, 5×5×5 k-mesh, 13 steps) on 16 vCPUs (Intel Xeon), summing to 46 min.", "r²SCAN+rVV10 relaxation (6 atoms, 480 k-points, spin-polarised, 15 steps): 19 min on 32 vCPUs (Intel Xeon).", "r²SCAN+rVV10 relaxation, with its SCF unconverged, 2 runs (6 atoms, spin-polarised): 2.6 min (60 k-points) and 5.6 min (480 k-points) on 16 vCPUs (Intel Xeon).", "r²SCAN+rVV10 single point with band energies (12 atoms, 252 k-points, bands at 322 k-points, spin-polarised): 5.2 min on 16 vCPUs (Intel Xeon).", "r²SCAN+rVV10 single point with density of states (12 atoms, 4×4×4 k-mesh, 8×8×8 k-mesh for the density of states, spin-polarised): 4.6 min on 16 vCPUs (Intel Xeon).", "r²SCAN+rVV10+SOC single point with density of states (12 atoms, 4×4×4 k-mesh, 8×8×8 k-mesh for the density of states): 36 min on 32 vCPUs (Intel Xeon).", "Together these used 53 vCPU-hours."]}}